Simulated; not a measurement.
{"material": "amorphous Sn₅₆Mg₂₃Zn₁₆W₅ oxide", "family": "amorphous oxide semiconductors", "design": {"base": "Sn", "second": "Mg", "second_percent": 23, "third": "Zn", "third_percent": 16, "fourth": "W", "fourth_percent": 5}, "nominal_atomic_percent": {"Mg": 8.65, "O": 62.41, "Sn": 21.05, "W": 1.88, "Zn": 6.02}, "method": "The learned potential PET-MAD-S 1.6 cooled 6 melts of about 100 atoms (starting temperature 3200 to 4100 K) at 70 to 89 K/ps, with its pressure corrected to DFT's, to 45% of their starting temperature, and then to 300 K in a few ps. r²SCAN+rVV10 then relaxed each glass's atoms and volume at 0 K. Springs kept the hot anions from pairing. So fast a quench leaves more disorder than a real glass has, and the composition may really crystallise or unmix. VASP then calculated the cells in r²SCAN+rVV10 at one k-point, without spin. A cell counts as relaxed if no force is over 0.15 eV/Å. A learned potential proposes how the ions follow a strain or a field, and directions in which it slides are pinned. That can leave one cell's modulus a fifth too high. The moduli are Voigt's averages, an upper bound. Neighbours are counted within 1.32 times the cation's usual distance to its three nearest anions, and their means are over the cations. The mean bond length averages each kind of bond's median. The formation energy is from the elements' crystals and molecules, whose runs had their own cutoff and k-meshes, with no correction. The electrons' responses are plain r²SCAN's. ε∞ is from our DFT code, by perturbation theory on a 3×3×3 mesh, with the cells as VASP had relaxed them. The ions' part of κ is VASP's, with Born charges from a finite field at one k-point. The spectrum is VASP's, of independent electrons on a 3×3×3 mesh, with the empty bands raised by HSE06's shift. Tauc's line is fitted where α is 30,000 to 200,000 per cm, and no gap is given where it ends well below the cells' lowest transitions. The index is at 633 nm, from our DFT code's ε∞, with that spectrum's dispersion.", "check_against_measurements": {"summary": "Against measurements on dense films and bulk glasses of oxides and oxynitrides, this method's mean error, and its root-mean-square error in a change, were: density 1% low and 5% (45 cases); Young's modulus 18% low and 21% (29 cases); index 1% high and 3% (34 cases); dielectric constant κ 3% low and 37% (76 cases); Tauc gap 13% low and 23% (31 cases, and 1 with no value). Over amorphous materials of all sorts, they were 1% high and 2% for 50 bond lengths, and 1% high and 13% for 53 coordination numbers. No formation energy or thermal conductivity was compared. Those cases had ε∞ from VASP's finite field at one k-point, so the index and κ with our DFT code's ε∞ haven't been compared with measurements.", "properties": {"density": {"bar": "met", "least_change_taken_as_resolved": "12%"}, "Young's modulus": {"bar": "missed, with an error in a change of 21% (23% among films), against a bar of 11% and 64% for predicting no change", "least_change_taken_as_resolved": "26%"}, "refractive index": {"bar": "missed, with an error in a change of 4.1% among films, against a bar of 3.5% and 19% for predicting no change", "least_change_taken_as_resolved": "7%"}, "dielectric constant κ": {"bar": "missed, with an error in a change of 37% (45% among films), against a bar of 15% and 90% for predicting no change", "least_change_taken_as_resolved": "57%"}, "mean bond length": {"bar": "missed, with an error in a change of 2.7% among films, against a bar of 2% and 22% for predicting no change", "least_change_taken_as_resolved": "4%"}, "mean coordination number": {"bar": "missed, with an error in a change of 13% (15% among films), against a bar of 10% and 69% for predicting no change", "least_change_taken_as_resolved": "17%"}}}, "density_g_per_cm3": {"mean": 5.894, "standard_error": 0.036, "cells": 6}, "youngs_modulus_gpa": {"mean": 114.622, "standard_error": 3.958, "cells": 6}, "refractive_index": {"mean": 2.03, "standard_error": 0.006, "cells": 4}, "static_dielectric_constant": {"mean": 13.597, "standard_error": 0.432, "cells": 4}, "tauc_gap_ev": {"mean": 3.123, "standard_error": 0.067, "cells": 4}, "mean_coordination": {"mean": 5.407, "standard_error": 0.013, "cells": 6}, "mean_bond_length_angstrom": {"mean": 2.042, "standard_error": 0.003, "cells": 6}, "formation_energy_ev_per_atom": {"mean": -1.977, "standard_error": 0.008, "cells": 6}, "reuss_lower_bound_on_youngs_modulus_gpa": 104.243, "neighbours": {"Mg": {"O": {"number": 5.192, "median_distance_angstrom": 2.054}}, "O": {"Mg": {"number": 0.72, "median_distance_angstrom": 2.054}, "Sn": {"number": 1.944, "median_distance_angstrom": 2.059}, "W": {"number": 0.165, "median_distance_angstrom": 1.883}, "Zn": {"number": 0.429, "median_distance_angstrom": 2.005}}, "Sn": {"O": {"number": 5.74, "median_distance_angstrom": 2.059}}, "W": {"O": {"number": 5.636, "median_distance_angstrom": 1.883}}, "Zn": {"O": {"number": 4.472, "median_distance_angstrom": 2.005}}}, "spectrum": {"note": "Near and below the gap it includes the defect states that so fast a quench leaves.", "photon_energy_ev": [2.1, 2.6, 3.1, 3.6, 4.1, 4.6, 5.1, 5.6, 6.1], "epsilon_2": [0.0, 0.0, 0.027, 0.209, 0.582, 1.047, 1.58, 2.043, 2.239]}, "notes_on_the_results": {"remarks": ["HSE06's highest filled and lowest empty levels at Γ, which may be a defect's, lie 2.87, 2.89, 2.95, 3.02 eV apart in the cells. It puts the six levels on each side of the gap 1.15 eV further apart, on average, than r²SCAN does.", "Tauc's line is fitted to the cells' mean r²SCAN spectrum of independent electrons, raised by that much, where α is 30,000 to 200,000 cm⁻¹. α first reaches 10,000 cm⁻¹ at 3.45 eV and 100,000 cm⁻¹ at 4.55 eV.", "The cells' own indices are 2.044, 2.028, 2.032, 2.017, and those cells' mean density is 5.910 g/cm³."]}, "run_times": ["melt and quench on the learned potential PET-MAD-S 1.6, 6 runs (99 to 101 atoms): 2,623 to 4,063 s each on 16 vCPUs (AMD EPYC, Intel Xeon).", "r²SCAN response to a field in our DFT code, 4 runs (99 to 101 atoms): 29 to 33 s each on one H100."]}